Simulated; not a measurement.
{"formula": "Mg2Nb2Ir3", "space_group": "R-3m", "property": "Bader charges", "method": {"name": "r²SCAN, with Bader's analysis of the density", "program": "our DFT code", "known_error": "In our tests on over 100 crystals, our DFT code's and VASP's mean charges of an element differed by 0.01 e in the median, and by about 0.3 e at most, in perchlorates, where our DFT code's match a calculation with all the electrons."}, "notes": ["Sites are numbered by element in the order of the structure's list, and are given only where an element's atoms differ by 0.05 e or more.", "A Bader charge is not an oxidation state: in a salt it's usually smaller, and in an alloy it also counts how the atoms share the space.", "Our own script averages the atoms' charges, and gives any maximum of the density on a bond between two like atoms of a non-metal or metalloid to those atoms.", "Electrons between the atoms, as in an electride, count as an atom's unless the density has a maximum there.", "The values leave out spin–orbit coupling."], "structure": {"cell": {"a": 4.449, "c": 21.589}, "sites": [["Mg", "6c", 0, 0, 0.1324], ["Nb", "6c", 0, 0, 0.3837], ["Ir", "3a", 0, 0, 0], ["Ir", "6c", 0, 0, 0.262]], "relaxed_in": "r²SCAN", "starting_structure": "a calculated one from the Alexandria database"}, "values": {"mean_charges_e": {"Mg": 1.55, "Nb": 1.44, "Ir": -1.99}, "charges_of_unlike_sites_e": {"Ir1": -1.21, "Ir2": -2.38}, "mean_basin_volumes_Å3": {"Mg": 6.4, "Nb": 13.8, "Ir": 27.6}}, "ground_state": {"method": "r²SCAN", "program": "our DFT code", "energy_above_hull_meV_per_atom": 53, "magnetic_order": "none"}, "run_times": {"this_property": ["Our DFT code, r²SCAN single point with Bader charges (7 atoms, 864 k-points): 20 s on 4 vCPUs (AMD EPYC)."]}}